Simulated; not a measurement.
{"material": "amorphous In₇₄Ga₂₆ oxide", "family": "amorphous oxide semiconductors", "design": {"base": "In", "second": "Ga", "second_percent": 26, "third": null, "third_percent": 0, "fourth": null, "fourth_percent": 0}, "nominal_atomic_percent": {"Ga": 10.4, "In": 29.6, "O": 60.0}, "method": "One cell of this glass, which learned potentials quenched from the melt and DFT then relaxed. One cell's values scatter about the glass's. Springs kept the hot anions from pairing. So fast a quench leaves more disorder than a real glass has, and the composition may really crystallise or unmix. VASP then calculated the cells in r²SCAN+rVV10 at one k-point, without spin. A cell counts as relaxed if no force is over 0.15 eV/Å. A learned potential proposes how the ions follow a strain or a field, and directions in which it slides are pinned. That can leave one cell's modulus a fifth too high. The moduli are Voigt's averages, an upper bound. Neighbours are counted within 1.32 times the cation's usual distance to its three nearest anions, and their means are over the cations. The mean bond length averages each kind of bond's median. The formation energy is from the elements' crystals and molecules, whose runs had their own cutoff and k-meshes, with no correction. The electrons' responses are plain r²SCAN's. The spectrum is of independent electrons on a finer mesh, with the empty bands raised by HSE06's shift. Tauc's line is fitted where α is 30,000 to 200,000 per cm, and no gap is given where it ends well below the cells' lowest transitions. The index is at 633 nm, from ε∞ in a finite field, with that spectrum's dispersion.", "check_against_measurements": {"summary": "Against measurements on dense films and bulk glasses of oxides and oxynitrides, this method's mean error, and its root-mean-square error in a change, were: density 1% low and 5% (45 cases); Young's modulus 18% low and 21% (29 cases); index 1% high and 3% (34 cases); dielectric constant κ 3% low and 37% (76 cases); Tauc gap 13% low and 23% (31 cases, and 1 with no value). Over amorphous materials of all sorts, they were 1% high and 2% for 50 bond lengths, and 1% high and 13% for 53 coordination numbers. No formation energy or thermal conductivity was compared.", "properties": {"density": {"bar": "met", "least_change_taken_as_resolved": "12%"}, "Young's modulus": {"bar": "missed, with an error in a change of 21% (23% among films), against a bar of 11% and 64% for predicting no change", "least_change_taken_as_resolved": "26%"}, "refractive index": {"bar": "missed, with an error in a change of 4.1% among films, against a bar of 3.5% and 19% for predicting no change", "least_change_taken_as_resolved": "7%"}, "dielectric constant κ": {"bar": "missed, with an error in a change of 37% (45% among films), against a bar of 15% and 90% for predicting no change", "least_change_taken_as_resolved": "57%"}, "mean bond length": {"bar": "missed, with an error in a change of 2.7% among films, against a bar of 2% and 22% for predicting no change", "least_change_taken_as_resolved": "4%"}, "mean coordination number": {"bar": "missed, with an error in a change of 13% (15% among films), against a bar of 10% and 69% for predicting no change", "least_change_taken_as_resolved": "17%"}}}, "atoms_in_the_cell": {"Ga": 10, "In": 30, "O": 60}, "density_g_per_cm3": 6.494, "youngs_modulus_gpa": 116.153, "mean_coordination": 5.425, "mean_bond_length_angstrom": 2.102, "formation_energy_ev_per_atom": -1.836, "bulk_modulus_gpa": 123.197, "shear_modulus_gpa": 43.248, "failures": [], "structure_from_the_learned_potential": {"cubic_cell_side_angstrom": 10.938, "positions_angstrom": {"Ga": [[7.142, 7.086, 4.896], [8.975, 0.988, 5.374], [8.8, 8.608, 0.175], [3.486, 1.214, 5.697], [8.948, 5.451, 10.292], [0.682, 9.775, 9.837], [1.246, 6.427, 7.51], [5.028, 4.368, 4.316], [10.126, 2.403, 3.097], [8.873, 3.328, 8.279]], "In": [[3.895, 7.303, 2.831], [3.439, 7.011, 9.514], [6.743, 10.705, 0.994], [3.508, 9.956, 7.657], [0.458, 9.667, 6.54], [6.215, 1.927, 7.297], [4.311, 1.458, 2.685], [0.901, 7.424, 0.922], [9.101, 9.485, 3.332], [6.221, 10.002, 4.873], [9.207, 1.647, 10.908], [2.022, 9.886, 3.737], [0.97, 1.614, 8.295], [0.533, 3.497, 5.678], [3.358, 4.069, 6.992], [6.294, 5.19, 7.704], [9.459, 5.814, 2.324], [9.204, 7.455, 7.798], [3.755, 3.789, 10.38], [3.525, 9.517, 0.416], [4.079, 7.425, 5.917], [6.236, 8.661, 8.809], [0.722, 4.55, 9.932], [0.564, 6.955, 4.585], [6.186, 6.581, 0.228], [1.643, 1.469, 0.929], [6.87, 3.644, 1.58], [8.97, 10.754, 8.475], [2.095, 4.473, 2.343], [8.259, 4.319, 4.877]], "O": [[10.467, 5.787, 0.426], [1.904, 8.15, 10.199], [7.233, 0.708, 5.837], [2.708, 7.682, 7.526], [7.95, 1.703, 8.598], [2.262, 5.263, 0.344], [4.733, 0.125, 1.122], [7.342, 1.824, 0.794], [10.674, 2.026, 1.382], [1.903, 2.739, 9.87], [3.719, 5.299, 3.368], [1.569, 5.3, 5.995], [0.797, 6.218, 2.663], [5.483, 6.661, 9.069], [10.775, 5.962, 8.598], [8.919, 7.895, 1.969], [10.632, 9.044, 0.358], [8.433, 10.492, 10.679], [0.765, 3.399, 3.585], [4.771, 5.473, 6.149], [0.051, 7.57, 6.502], [10.608, 3.209, 7.608], [10.583, 0.708, 9.619], [9.715, 3.577, 10.088], [4.432, 0.882, 7.291], [4.25, 2.989, 5.379], [5.411, 4.591, 0.337], [7.841, 9.198, 7.782], [9.603, 2.741, 5.071], [2.432, 8.682, 2.045], [1.987, 10.763, 10.795], [5.436, 7.864, 4.245], [8.767, 3.734, 2.77], [6.755, 8.645, 0.072], [4.512, 0.256, 4.403], [7.602, 6.509, 6.629], [6.664, 5.406, 4.101], [10.096, 0.362, 6.684], [5.652, 3.022, 3.128], [1.616, 10.528, 8.217], [2.069, 2.324, 6.588], [3.19, 2.85, 1.385], [0.096, 9.109, 4.265], [2.55, 5.223, 8.621], [2.599, 7.824, 4.524], [5.183, 9.02, 6.731], [7.913, 4.786, 8.912], [4.345, 7.413, 0.774], [8.518, 7.236, 9.822], [7.818, 5.459, 0.926], [9.627, 0.628, 3.675], [9.501, 5.986, 4.419], [4.923, 3.554, 8.391], [7.989, 8.7, 4.944], [7.406, 3.583, 6.66], [10.421, 9.134, 8.479], [2.312, 10.525, 5.732], [4.354, 9.237, 9.433], [7.16, 10.289, 2.944], [2.271, 0.781, 2.851]]}}, "structure_relaxed_by_dft": {"cubic_cell_side_angstrom": 10.927, "positions_angstrom": {"Ga": [[7.171, 7.084, 4.876], [8.959, 0.986, 5.375], [8.786, 8.607, 0.184], [3.481, 1.198, 5.688], [8.939, 5.449, 10.286], [0.686, 9.768, 9.825], [1.251, 6.425, 7.498], [5.023, 4.364, 4.311], [10.122, 2.399, 3.099], [8.86, 3.337, 8.268]], "In": [[3.892, 7.298, 2.833], [3.416, 6.966, 9.542], [6.732, 10.696, 0.995], [3.503, 9.938, 7.669], [0.461, 9.657, 6.533], [6.199, 1.922, 7.309], [4.301, 1.464, 2.688], [0.889, 7.44, 0.933], [9.108, 9.481, 3.321], [6.218, 9.984, 4.869], [9.183, 1.651, 10.883], [2.033, 9.88, 3.733], [0.968, 1.607, 8.28], [0.528, 3.51, 5.671], [3.352, 4.049, 6.986], [6.276, 5.184, 7.696], [9.457, 5.799, 2.32], [9.189, 7.441, 7.791], [3.768, 3.747, 10.378], [3.54, 9.504, 0.421], [4.09, 7.421, 5.919], [6.228, 8.648, 8.815], [0.722, 4.538, 9.9], [0.573, 6.948, 4.58], [6.178, 6.57, 0.232], [1.634, 1.458, 0.915], [6.867, 3.641, 1.579], [8.953, 10.738, 8.465], [2.099, 4.47, 2.315], [8.243, 4.312, 4.873]], "O": [[10.475, 5.785, 0.425], [1.882, 8.136, 10.182], [7.213, 0.707, 5.844], [2.719, 7.682, 7.535], [7.94, 1.705, 8.599], [2.294, 5.256, 0.305], [4.726, 0.136, 1.126], [7.309, 1.827, 0.767], [10.656, 2.018, 1.372], [1.905, 2.724, 9.857], [3.715, 5.29, 3.347], [1.568, 5.309, 5.962], [0.812, 6.21, 2.661], [5.465, 6.649, 9.064], [10.74, 5.957, 8.577], [8.919, 7.877, 1.975], [10.621, 9.067, 0.385], [8.413, 10.479, 10.649], [0.777, 3.4, 3.577], [4.757, 5.457, 6.14], [0.053, 7.569, 6.492], [10.607, 3.226, 7.608], [10.576, 0.709, 9.616], [9.703, 3.58, 10.087], [4.419, 0.879, 7.3], [4.251, 2.971, 5.372], [5.411, 4.58, 0.336], [7.821, 9.182, 7.77], [9.589, 2.741, 5.077], [2.431, 8.68, 2.039], [2.013, 10.751, 10.772], [5.451, 7.862, 4.23], [8.76, 3.728, 2.767], [6.725, 8.635, 0.097], [4.508, 0.238, 4.386], [7.591, 6.495, 6.621], [6.658, 5.402, 4.078], [10.096, 0.372, 6.687], [5.656, 3.013, 3.126], [1.607, 10.512, 8.204], [2.056, 2.323, 6.573], [3.188, 2.843, 1.382], [0.11, 9.097, 4.251], [2.518, 5.212, 8.583], [2.608, 7.819, 4.526], [5.184, 9.019, 6.729], [7.892, 4.795, 8.904], [4.327, 7.384, 0.773], [8.498, 7.24, 9.819], [7.812, 5.46, 0.936], [9.63, 0.625, 3.674], [9.473, 5.992, 4.42], [4.911, 3.542, 8.396], [8.008, 8.71, 4.947], [7.385, 3.572, 6.653], [10.394, 9.117, 8.478], [2.31, 10.517, 5.727], [4.357, 9.239, 9.437], [7.168, 10.292, 2.943], [2.26, 0.785, 2.843]]}}, "run_times": ["melt and quench on the learned potential PET-MAD-S 1.6 (with VASP's single points, to correct its pressure), 6 runs (100 atoms): 4,006 to 5,841 s each on 16 vCPUs (AMD EPYC).", "r²SCAN+rVV10 relaxation in VASP, 6 runs (100 atoms): 1,544 to 5,084 s each on 16 vCPUs (AMD EPYC, Intel Xeon).", "r²SCAN response to a field in VASP, 4 runs (100 atoms): 1,347 to 2,822 s each on 16 vCPUs (AMD EPYC, Intel Xeon).", "r²SCAN+rVV10 force constants in VASP, 4 runs (100 atoms): 1,390 to 1,892 s each on 16 vCPUs (AMD EPYC, Intel Xeon).", "r²SCAN+rVV10 elastic constants in VASP, 6 runs (100 atoms): 2,259 to 4,001 s each on 16 vCPUs (AMD EPYC, Intel Xeon).", "HSE06 levels in VASP, 4 runs (100 atoms): 257 to 427 s each on 16 vCPUs (AMD EPYC, Intel Xeon).", "r²SCAN optical spectrum in VASP, 4 runs (100 atoms): 1,269 to 2,145 s each on 16 vCPUs (AMD EPYC, Intel Xeon)."]}